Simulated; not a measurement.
{"material": "amorphous SiO₂/largely crystalline HfO₂ with an oxide layer of 75% Pm and 25% Ce", "family": "dipole layers between amorphous silica and largely crystalline hafnia", "design": {"dopant": "Ce", "codopant": "Pm", "share": 75}, "added_cations_1e14_per_cm2": {"Ce": 1.81, "Pm": 5.44}, "method": "Learned potentials made this structure. NEP89 quenched the two films, and PET-MAD relaxed them, and then, with every mass set to 25 u, melted the middle of the stack at 5000 K, held it at 3200 K for 4.5 ps, cooled it to 1400 K in 9 ps and then to 100 K, and relaxed it. r²SCAN in our DFT code at 500 eV (PAW, Γ point, dipole correction) then relaxed it for up to 12 steps, towards 0.12 eV/Å. Atoms tagged 0 stayed where the potentials put them, and those tagged 2 moved as one body. The undoped stacks' and crystalline oxides' values were calculated beforehand in our DFT code, with the same PAW files. A threshold shift is the vacuum step of a blank, which is the same stack with a layer of HfO₂, less this stack's. The learned potential is poor for open 4f shells, so it melted La in place of Pm, and only the DFT relaxation tells the two apart. There Pm is trivalent, with its 4f electrons held in the core, so their levels are left out of the gap.", "check_against_measurements": "This method missed its check: for six elements, differences between mean shifts were 0.32 V off, where 0.25 was allowed and predicting no change gives 0.44. That supports a large change's direction, and not its size. The other quantities are unchecked. No measured shift was compared for Ce. No measured shift was compared for Pm.", "limits": "There is no silicon channel, gate metal or fixed charge, and the layer was put at the interface by hand. The potentials have no explicit long-range electrostatics. PET-MAD's energies favour large dipoles more than r²SCAN's do, so it probably exaggerates differences between layers. The slab's free faces can set its gap. The melt's height is fixed by an assumed volume for each oxide, which the added thickness mostly repeats.", "note": "This is one small glass. Its step scatters from glass to glass by 0.6 to 1.2 V, depending on the layer, so only the mean of many is a prediction. A state's shares are as our DFT code divides it among the atoms, and another division would give other shares.", "caution": "Some of these results are doubtful; see the notes after them.", "zero_of_the_shifts": "The blank only adds HfO₂ to HfO₂, which should shift nothing, yet its vacuum step lies 0.26 ± 0.05 V from that of the stack with no layer, for an unknown cause. So the zero of these shifts is unsure by about that much, and those from the blank were mostly more negative than the measured ones.", "threshold_shift_of_all_cells_V": {"mean": -0.546, "standard_error": 0.064, "cells": 127, "mean_from_the_stack_with_no_layer": -0.279}, "r2SCAN": {"vacuum_step_hafnia_less_silica_eV": -0.506, "slab_gap_eV": 1.783, "highest_filled_state_shares": {"O": 0.95, "Si": 0.01, "Hf": 0.03, "Pm": 0.02, "Ce": 0.0}, "lowest_empty_state_shares": {"O": 0.04, "Si": 0.0, "Hf": 0.0, "Pm": 0.0, "Ce": 0.96}, "threshold_shift_V": -0.29, "largest_force_left_eV_per_angstrom": 0.208, "dopants": {"Ce": {"effective_coordination_number": 4.3, "oxygen_bond_angstrom": 2.157, "share_of_its_oxygens_on_Si": 0.0, "share_of_its_oxygens_on_Hf": 1.0}, "Pm": {"effective_coordination_number": 5.21, "oxygen_bond_angstrom": 2.349, "share_of_its_oxygens_on_Si": 0.42, "share_of_its_oxygens_on_Hf": 0.69}}, "Si_O_Si_bridges": 42, "oxygens_on_one_Si": 12, "O_O_bonds": 0}, "structure_from_the_learned_potentials": {"cell_angstrom": [10.5, 10.5, 29.0], "elements": "O Si O O Si O O O Si O O O Si Si O O Si O O Si Si Si O O O O O O O Si Si O O Si O Si Si O Si O O O O O O O Si O O Si O Si O Si O Si O O O Si O O O Si O O Si Si O O O O O O Hf O O Hf O Hf O Hf O O Hf O O O O O O Hf O O Hf Hf O O Hf O Hf O O O O O O Hf Hf Hf O Hf O Hf Hf O Hf O O O O Hf O O O Hf Hf O O Hf O O O Hf O O Hf O O O Hf O O O O O Pm Pm O Pm Pm Pm O O O Pm O Ce O O O Ce O O O", "tags": "111010011110011110000000011011011100110100001000111110100110100100001011222122221211212122112121111122112111112221121122112212211222121112221221111111111111111111111", "positions_angstrom": [[5.955, 7.118, 14.637], [8.552, 5.4, 16.323], [5.942, 6.12, 8.95], [5.727, 4.44, 7.131], [5.807, 8.543, 10.78], [9.86, 3.636, 5.731], [4.069, 10.345, 7.47], [7.256, 8.03, 10.199], [1.38, 3.475, 13.049], [6.909, 3.871, 9.518], [5.448, 8.102, 12.281], [3.89, 1.062, 5.128], [5.192, 7.603, 5.916], [5.968, 1.267, 10.83], [0.748, 4.933, 9.745], [3.169, 5.888, 9.077], [1.574, 6.179, 9.101], [2.062, 2.992, 5.48], [9.553, 6.292, 5.889], [6.739, 4.906, 8.289], [4.602, 10.347, 5.925], [10.162, 10.208, 6.357], [0.714, 2.523, 7.668], [4.682, 3.587, 5.043], [3.867, 2.398, 7.386], [8.696, 6.395, 18.701], [2.166, 2.814, 11.754], [0.279, 1.008, 5.56], [8.916, 2.316, 8.807], [8.427, 8.592, 9.224], [3.622, 2.554, 5.766], [1.284, 7.499, 10.016], [5.298, 2.088, 12.001], [0.062, 7.892, 11.045], [6.201, 0.14, 6.092], [4.479, 6.776, 8.759], [5.643, 6.071, 15.799], [0.542, 1.466, 10.139], [4.22, 1.172, 8.412], [3.088, 1.187, 9.634], [7.399, 4.626, 5.155], [4.439, 8.884, 5.218], [8.222, 4.952, 7.602], [5.248, 6.187, 5.121], [5.581, 1.46, 9.225], [1.017, 6.368, 7.597], [5.783, 4.693, 5.539], [9.318, 7.638, 8.225], [9.646, 6.512, 11.151], [10.223, 5.0, 10.998], [1.985, 0.224, 11.955], [2.052, 1.42, 10.875], [3.452, 1.764, 16.068], [8.778, 4.847, 6.056], [0.63, 8.254, 12.499], [7.301, 9.563, 6.595], [8.658, 9.953, 5.816], [0.56, 4.785, 12.361], [5.03, 4.71, 15.214], [10.303, 7.266, 6.981], [7.587, 1.719, 10.947], [10.142, 0.188, 7.911], [4.367, 7.405, 7.286], [8.117, 2.952, 10.039], [7.586, 9.566, 8.198], [0.325, 8.695, 6.327], [10.347, 1.604, 8.679], [0.586, 2.57, 6.052], [9.074, 3.884, 10.958], [6.732, 8.081, 6.193], [9.576, 9.038, 10.355], [4.586, 8.031, 9.816], [8.756, 9.367, 21.942], [5.257, 6.644, 22.141], [1.758, 8.118, 23.527], [6.869, 5.252, 20.29], [3.499, 1.722, 23.951], [0.004, 0.282, 22.421], [5.25, 4.115, 21.945], [0.004, 5.531, 22.428], [8.666, 4.378, 14.994], [5.259, 8.117, 23.532], [0.922, 2.559, 16.305], [1.697, 6.389, 17.293], [7.005, 0.28, 22.428], [0.581, 7.933, 19.739], [7.003, 1.72, 23.956], [7.004, 0.268, 20.291], [0.007, 9.413, 23.894], [1.755, 6.644, 22.139], [4.608, 6.822, 16.898], [1.779, 0.683, 16.466], [1.754, 1.394, 22.135], [8.76, 9.595, 18.6], [8.751, 2.867, 23.532], [1.642, 6.196, 19.319], [1.837, 0.982, 18.469], [8.497, 9.12, 13.773], [5.321, 9.816, 19.714], [7.012, 5.811, 16.638], [1.751, 2.866, 23.528], [7.01, 9.414, 23.904], [10.497, 5.372, 20.306], [6.129, 2.071, 15.765], [3.506, 6.974, 23.951], [9.067, 4.24, 17.395], [3.447, 10.362, 20.344], [9.514, 2.581, 15.764], [2.771, 8.0, 16.747], [1.659, 9.666, 19.551], [0.003, 1.719, 23.952], [3.505, 5.531, 22.426], [8.756, 6.644, 22.14], [4.908, 6.554, 18.998], [6.557, 8.859, 13.972], [8.754, 1.397, 22.139], [8.765, 4.446, 19.488], [0.045, 0.254, 20.291], [3.509, 9.416, 23.903], [0.008, 6.971, 23.955], [5.007, 4.627, 18.372], [8.746, 1.126, 19.263], [5.262, 9.364, 21.946], [5.255, 1.393, 22.142], [6.184, 8.006, 19.486], [8.758, 8.118, 23.529], [7.004, 5.529, 22.429], [3.249, 9.764, 15.725], [1.343, 9.274, 17.474], [3.504, 0.28, 22.425], [6.994, 4.162, 23.906], [1.761, 9.365, 21.942], [8.454, 1.6, 14.346], [5.251, 2.868, 23.531], [3.484, 5.833, 20.276], [0.282, 2.469, 13.626], [5.122, 0.436, 16.011], [8.745, 4.116, 21.948], [7.009, 6.97, 23.957], [1.751, 4.115, 21.945], [5.57, 3.547, 19.899], [10.497, 4.162, 23.902], [3.5, 4.165, 23.903], [9.41, 6.732, 15.931], [3.322, 7.985, 18.856], [5.1, 0.028, 17.957], [6.494, 3.009, 13.928], [9.009, 9.414, 16.276], [2.369, 7.493, 14.787], [9.914, 0.346, 12.992], [0.53, 6.389, 14.284], [3.183, 9.194, 13.291], [7.37, 2.771, 19.408], [1.925, 4.255, 18.63], [5.917, 10.153, 10.939], [3.039, 3.985, 16.445], [2.086, 4.34, 14.22], [1.721, 2.644, 19.906], [6.735, 9.546, 15.877], [0.333, 0.016, 15.147], [8.984, 1.299, 17.268], [8.749, 7.968, 19.898], [5.129, 10.284, 13.964], [9.944, 2.752, 19.614], [3.834, 2.616, 20.031]]}, "structure_after_r2SCAN": {"cell_angstrom": [10.5, 10.5, 29.0], "elements": "O Si O O Si O O O Si O O O Si Si O O Si O O Si Si Si O O O O O O O Si Si O O Si O Si Si O Si O O O O O O O Si O O Si O Si O Si O Si O O O Si O O O Si O O Si Si O O O O O O Hf O O Hf O Hf O Hf O O Hf O O O O O O Hf O O Hf Hf O O Hf O Hf O O O O O O Hf Hf Hf O Hf O Hf Hf O Hf O O O O Hf O O O Hf Hf O O Hf O O O Hf O O Hf O O O Hf O O O O O Pm Pm O Pm Pm Pm O O O Pm O Ce O O O Ce O O O", "tags": "111010011110011110000000011011011100110100001000111110100110100100001011222122221211212122112121111122112111112221121122112212211222121112221221111111111111111111111", "positions_angstrom": [[6.254, 6.602, 14.313], [8.608, 4.844, 15.942], [5.93, 6.106, 8.962], [5.727, 4.44, 7.131], [5.82, 8.462, 10.66], [9.86, 3.636, 5.731], [4.069, 10.345, 7.47], [7.276, 7.94, 10.13], [1.342, 3.251, 12.903], [6.892, 3.841, 9.492], [5.363, 7.838, 12.058], [3.89, 1.062, 5.128], [5.192, 7.603, 5.916], [5.995, 1.157, 10.793], [0.778, 4.882, 9.74], [3.183, 5.87, 9.074], [1.583, 6.138, 9.094], [2.062, 2.992, 5.48], [9.553, 6.292, 5.889], [6.739, 4.906, 8.289], [4.602, 10.347, 5.925], [10.162, 10.208, 6.357], [0.714, 2.523, 7.668], [4.682, 3.587, 5.043], [3.867, 2.398, 7.386], [8.561, 5.69, 18.428], [2.216, 2.693, 11.642], [0.279, 1.008, 5.56], [8.901, 2.293, 8.768], [8.444, 8.585, 9.218], [3.622, 2.554, 5.766], [1.29, 7.46, 9.999], [5.27, 1.898, 11.968], [0.073, 7.796, 11.05], [6.201, 0.14, 6.092], [4.479, 6.776, 8.759], [5.779, 5.55, 15.417], [0.511, 1.4, 10.132], [4.22, 1.172, 8.412], [3.069, 1.121, 9.573], [7.399, 4.626, 5.155], [4.439, 8.884, 5.218], [8.222, 4.952, 7.602], [5.248, 6.187, 5.121], [5.592, 1.401, 9.206], [1.017, 6.368, 7.597], [5.783, 4.693, 5.539], [9.318, 7.638, 8.225], [9.651, 6.439, 11.102], [10.239, 4.937, 10.99], [1.973, 0.049, 11.819], [2.045, 1.291, 10.816], [3.508, 1.227, 16.09], [8.778, 4.847, 6.056], [0.698, 8.153, 12.474], [7.301, 9.563, 6.595], [8.658, 9.953, 5.816], [0.562, 4.65, 12.352], [5.141, 4.222, 14.776], [10.303, 7.266, 6.981], [7.582, 1.683, 10.905], [10.142, 0.188, 7.911], [4.367, 7.405, 7.286], [8.103, 2.923, 10.008], [7.586, 9.566, 8.198], [0.325, 8.695, 6.327], [10.347, 1.604, 8.679], [0.586, 2.57, 6.052], [9.082, 3.84, 10.899], [6.732, 8.081, 6.193], [9.59, 8.994, 10.385], [4.567, 8.108, 9.687], [8.564, 8.62, 21.386], [5.064, 5.897, 21.585], [1.565, 7.371, 22.971], [6.573, 4.533, 19.732], [3.306, 0.975, 23.395], [-0.189, -0.465, 21.865], [5.057, 3.368, 21.389], [-0.189, 4.784, 21.872], [8.628, 3.83, 14.624], [5.066, 7.37, 22.976], [1.013, 2.094, 15.968], [1.837, 6.034, 16.606], [6.812, -0.467, 21.872], [0.448, 7.256, 19.097], [6.81, 0.973, 23.4], [6.756, -0.468, 19.684], [-0.186, 8.666, 23.338], [1.562, 5.896, 21.583], [4.756, 6.233, 16.54], [1.761, 0.217, 16.168], [1.561, 0.647, 21.579], [8.526, 8.959, 17.94], [8.558, 2.12, 22.976], [1.646, 5.662, 18.646], [1.493, 0.409, 18.177], [8.508, 8.783, 13.38], [5.119, 8.966, 19.182], [7.071, 5.169, 16.331], [1.558, 2.119, 22.972], [6.817, 8.666, 23.348], [10.512, 4.576, 19.731], [6.093, 1.543, 15.581], [3.314, 6.227, 23.395], [9.165, 3.665, 16.988], [3.298, 9.645, 19.803], [9.622, 2.068, 15.356], [3.14, 7.68, 16.356], [1.472, 9.048, 19.09], [-0.189, 0.972, 23.396], [3.312, 4.784, 21.87], [8.563, 5.897, 21.584], [4.945, 5.725, 18.629], [6.616, 8.423, 13.673], [8.561, 0.65, 21.583], [8.673, 3.744, 19.042], [-0.307, -0.634, 19.769], [3.316, 8.669, 23.347], [-0.185, 6.224, 23.399], [4.912, 3.859, 17.811], [8.592, 0.439, 18.728], [5.069, 8.617, 21.39], [5.062, 0.646, 21.586], [6.147, 7.257, 19.098], [8.565, 7.37, 22.973], [6.811, 4.782, 21.873], [3.113, 9.442, 15.144], [1.504, 8.73, 17.039], [3.311, -0.467, 21.869], [6.802, 3.415, 23.35], [1.568, 8.618, 21.386], [8.454, 1.124, 13.981], [5.058, 2.121, 22.975], [3.363, 4.962, 19.761], [0.249, 2.178, 13.347], [5.084, -0.096, 15.611], [8.553, 3.369, 21.392], [6.816, 6.223, 23.401], [1.559, 3.368, 21.389], [5.41, 2.753, 19.355], [10.304, 3.415, 23.346], [3.307, 3.418, 23.347], [9.47, 6.189, 15.629], [3.295, 7.146, 18.518], [4.619, -1.34, 17.263], [6.61, 2.568, 13.779], [9.024, 9.032, 15.744], [2.84, 7.093, 14.382], [9.989, -0.004, 12.692], [0.939, 5.994, 14.422], [3.19, 8.849, 12.946], [7.257, 2.069, 18.881], [1.878, 3.798, 17.905], [6.02, 10.043, 10.888], [3.259, 3.409, 16.075], [2.102, 3.984, 14.117], [1.548, 2.273, 19.305], [6.774, 9.12, 15.528], [0.279, -0.274, 14.806], [9.027, 0.711, 16.798], [8.641, 7.445, 19.331], [5.164, 9.884, 13.662], [9.812, 2.018, 19.184], [3.658, 1.892, 19.383]]}, "notes_on_the_results": {"known_limit": "Where our DFT code holds a lanthanide's 4f shell in the core, it uses pslibrary's PAW files with an added f projector. That projector was set by agreement with VASP, so a repeat in VASP isn't wholly independent. "}, "run_times": ["melt and quench of 2 cells with the learned potential PET-MAD, 64 runs (165 atoms): 2,588 to 6,067 s each on 4 vCPUs (AMD EPYC, Intel Xeon).", "r²SCAN relaxation in our DFT code, 128 runs (165 atoms): 529 to 2,604 s each on 16 vCPUs (AMD EPYC, Intel Xeon).", "HSE06 single point in our DFT code, 4 runs (165 atoms): 817 to 1,322 s each on 16 vCPUs (AMD EPYC, Intel Xeon)."]}